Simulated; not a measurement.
{"formula": "Y2NiPd", "space_group": "P2_1/m", "property": "optical response and colour of a metal", "method": {"name": "r²SCAN", "program": "dft", "known_error": "In our tests on 21 metals, its reflectance near 633 nm missed the measured one by 4 percentage points in the median, but by 19 to 28 in copper, TiN and AuAl₂, and in an earlier test by 38 in VN."}, "notes": ["The spectrum is that of independent particles, without local fields or spin–orbit coupling. The free electrons' damping isn't calculated, but taken as 0.1 eV. The transitions between bands are smeared by 0.1 eV, and their lifetimes, which would smooth peaks and dips, are left out.", "A reflectance is a flat surface's at normal incidence, and the colour is that of its mirror reflection in daylight. They and ε are means over polarisations. The film is free-standing and has that mean ε, and the sunlight is AM1.5G. The sphere is far smaller than the wavelength, and a value for a range is a mean over photon energy.", "The lowest plasmon is taken as the first energy at which ε₁ rises through zero with an ε₂ under 2, or under 5 if that zero is sharp. The strongest peak of energy loss can lie far higher. Over 8 eV ε₁ often grazes zero, so the plasmon can be many eV wide, and another zero could have counted. Its energy hasn't been tested against measurement."], "structure": {"cell": {"a": 5.47, "b": 4.399, "c": 7.035, "beta": 90.67}, "sites": [["Y", "2e", 0.1387, 0.25, 0.307], ["Y", "2e", 0.3588, 0.25, 0.826], ["Ni", "2e", 0.8738, 0.25, 0.9666], ["Pd", "2e", 0.6517, 0.25, 0.4574]], "relaxed_in": "r²SCAN", "starting_structure": "a calculated one from the Open Quantum Materials Database"}, "values": {"unscreened_plasma_energy_of_free_electrons_eV": 3.6, "least_unscreened_plasma_energy_over_polarisations_eV": 2.88, "polarisation_of_plasmon_and_onset": "in the direction in which the crystal conducts best", "lowest_plasmon_eV": 11.83, "interband_onset_eV": null, "reflectance_percent": {"450 nm": 47, "550 nm": 54, "633 nm": 54, "650 nm": 54}, "permittivity_at_633_nm": {"ε1": -2.2, "ε2": 18}, "interband_ε2": {"0.5 eV": 48, "0.75 eV": 44, "1 eV": 31, "1.25 eV": 28, "1.5 eV": 23, "2 eV": 17, "3 eV": 11, "5 eV": 6.5}, "plasmonic_quality_−ε1/ε2_at_633_nm": 0.12, "colour_CIELAB": {"L*": 78, "a*": -2, "b*": 6, "C*": 6}, "sunlight_absorbed_by_an_opaque_piece_percent": 42, "daylight_through_a_10_nm_film_percent": 28, "width_of_hyperbolic_range_eV": 0.0, "absorption_of_a_small_sphere_in_water_um2_per_um3": {"400 to 700 nm": 19, "700 to 1350 nm": 5.9}, "mean_interband_ε2_from_800_to_2500_nm": 34}, "ground_state": {"method": "r²SCAN", "program": "dft", "energy_above_hull_meV_per_atom": 11, "magnetic_order": "none"}, "notes_on_the_results": {"notes": ["The free electrons' plasma energy is 3.60 eV (4.1 along b, 3.7 nearly perpendicular to the ab plane and 2.9 at 3° from a). The plasmon is given for light polarised in the direction in which the crystal conducts best. That polarisation's ε₁ first rises through zero at 6.59 eV, but with an ε₂ of 3.1 that is too damped to count as a plasmon. With such a loss a zero counts only if its width is under a fifth of its energy, and this one's width is 1.74 eV. The lowest zero that is sharp, or has little loss, is the plasmon at 11.83 eV.", "For light polarised in the direction in which the crystal conducts best, the ε₂ of the transitions between bands is already over 1 at 0.3 eV, the lowest energy that is looked at, so no onset is given. A clear window, in which it stays under 1 just above the plasmon, is looked for only where the plasmon lies under 5 eV.", "At 633 nm, by axis, ε is −6.1 + 18i at 17° from c, −1.0 + 14i along b and 0.56 + 21i at 18° from a. Depending on the polarisation, the reflectance runs from 50 to 59%, a contrast of 10 points by the unrounded values.", "The absorption of a small sphere of it in water has no strong, clear peak between 0.5 and 5 eV, but rises to 76 μm² per μm³ by 5 eV. The sphere's plasmon needs ε₁ near −3.5 and a small ε₂.", "From 0.41 eV to 1.36 eV, ε₁ is negative for one polarisation and positive for another, and that is the widest of several such stretches. But to count as hyperbolic it has to be larger in size than ε₂ in both, and no such range is 0.05 eV wide. Within that stretch it comes nearest at 0.52 eV, where ε is −36 + 57i along b and 16 + 55i at 5° from a."]}, "run_times": {"this_property": ["r²SCAN single point with independent-particle optics (8 atoms, 336 k-points, 84-point k-mesh for the optics, 149 bands, k·p interpolation between the k-points): 1.7 min on 4 vCPUs (AMD EPYC)."]}}